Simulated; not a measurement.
{"formula": "La3Ni7Al2", "space_group": "R-3m", "property": "electric field gradients and quadrupole couplings", "method": {"name": "r²SCAN", "program": "our DFT code", "known_error": "In our tests on 74 crystals, 83 quadrupole couplings of various elements lay typically 10% from the measured ones, and within 25% four times in five, though small ones can be far off."}, "notes": ["The gradients are for atoms at rest. Vzz is the tensor's principal value of largest size. A coupling is the size of eQVzz/h, for the isotope's tabulated quadrupole moment Q (Stone, IAEA, INDC(NDS)-0833, 2021). A site's number counts its element's sites in the structure's order."], "caution": "Some of these results are doubtful; see the notes after them.", "values": {"sites": {"La1": {"Vzz_1e21_V_per_m2": 14.2, "asymmetry": 0.0, "isotope": "139La", "quadrupole_coupling_size_MHz": 70.8, "highest_NQR_line_MHz": 15.2}, "La2": {"Vzz_1e21_V_per_m2": -2.25, "asymmetry": 0.0, "isotope": "139La", "quadrupole_coupling_size_MHz": 11.2, "highest_NQR_line_MHz": 2.4}, "Ni1": {"Vzz_1e21_V_per_m2": -5.3, "asymmetry": 0.0, "isotope": "61Ni", "quadrupole_coupling_size_MHz": 20.8, "highest_NQR_line_MHz": 10.4}, "Ni2": {"Vzz_1e21_V_per_m2": 2.64, "asymmetry": 0.72, "isotope": "61Ni", "quadrupole_coupling_size_MHz": 10.3, "highest_NQR_line_MHz": 5.6}, "Al": {"Vzz_1e21_V_per_m2": -2.39, "asymmetry": 0.0, "Vzz_axis": "along c", "isotope": "27Al", "quadrupole_coupling_size_MHz": 8.47, "highest_NQR_line_MHz": 2.54}}}, "structure": {"cell": {"a": 5.259, "c": 24.019}, "sites": [["La", "3a", 0, 0, 0], ["La", "6c", 0, 0, 0.143], ["Ni", "3b", 0, 0, 0.5], ["Ni", "18h", 0.1591, 0.8409, 0.4135], ["Al", "6c", 0, 0, 0.3295]], "relaxed_in": "r²SCAN", "starting_structure": "a calculated one from the Alexandria database"}, "ground_state": {"method": "r²SCAN", "program": "our DFT code", "energy_above_hull_meV_per_atom": 35, "magnetic_order": "none"}, "notes_on_the_results": {"notes": ["By Löwdin's projections, Al's p orbital along the axis of Vzz holds 0.95 electrons, and the two across it 0.76 each on average. These counts move charge from anions to cations, so they compare only between sites with like neighbours, and to about 0.03 electron. In our tests an imbalance of under 0.2 electron followed the gradient poorly.", "The gradient at Ni1 and Ni2 is less sure than the known error says. In our repeats of gradients over 0.3 × 10²¹ V/m² that passed our other checks, our DFT code's and VASP's sizes differed by over a quarter at 17 of 48 sites of Ni and 12 of 44 of Ir, against 4% of all others.", "At La1, La2, Ni1 and Ni2, a coarser mesh of k-points may change the gradient by up to a quarter, or by 0.04 × 10²¹ V/m² where it is small."]}, "run_times": {"this_property": ["Our DFT code, r²SCAN single point with electric field gradients (12 atoms, 1,323 k-points): 9 s on 16 vCPUs (AMD EPYC).", "Our DFT code, r²SCAN single point with electric field gradients (12 atoms, 500 k-points): 18 s on 4 vCPUs (AMD EPYC).", "Our DFT code, r²SCAN single point (12 atoms, 500 k-points): 25 s on 4 vCPUs (AMD EPYC).", "Together these used 5.3 vCPU-minutes."]}}